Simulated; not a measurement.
{"material": "amorphous Hf₀.₈Zr₀.₂O₁.₄₅N₀.₃₆ on Si", "family": "amorphous insulators on silicon, germanium and other cubic channels", "design": {"channel": "Si", "host": "Hf", "guest": "Zr", "share": 0.2, "nitrogen": 0.2}, "what": "one periodic stack of amorphous Hf₀.₈Zr₀.₂O₁.₄₅N₀.₃₆ and Si(001), with two interfaces", "formula": "Hf32Zr8N18O69Si88", "method": "A stack is periodic, with two abrupt interfaces on Si(001), and has no native oxide, interlayer, hydrogen or fixed charge. The insulator has just enough extra anions to take the electrons of the faces' cut bonds. The insulator was melted and quenched between the faces by the learned potential PET-MAD, with every mass set to 25 u, under restraints that keep the channel whole, its back bonds free of anions, the anions apart and the film unpolarised. Then r²SCAN relaxed it for up to about eight steps at one k-point, with the channel's inner planes held, and lined up the two sides by the potentials at their atoms. The insulator's edges are medians over 6 cells of the glass alone, which PET-MAD quenched and r²SCAN relaxed. They are from PBE0 with 1/ε∞ of exact exchange, in one snapshot of PET-MAD's zero-point and 300 K vibrations. The channel's edges are HSE06's at r²SCAN's lattice, with the valence edge raised as spin–orbit coupling raises r²SCAN's. The code is our DFT code, but for the channel's lattice and spin–orbit shift and the glass's ε∞, which are VASP's.", "check_against_measurements": {"summary": "This method failed its check, against internal photoemission from one group on 12 channels and photoemission from seven groups on silicon. Between channels, a change in the insulator's conduction edge over the channel's valence edge was 0.68 eV off (root mean square), where 0.5 was allowed and predicting no change gives 0.70. A change of insulator was 0.69 eV off for electrons, against 0.64, and 0.87 for holes, against 0.92. Without silica, both were about twice as far off as predicting no change. Against internal photoemission, the conduction edges of insulators other than silica lay 0.5 eV too low on silicon, on average, and 0.5 eV too high on germanium. Barriers for holes were 0.7 eV too high on average, and Al₂O₃'s and HfO₂'s on silicon 0.9 to 2.3 eV too high. Nine of the alloy channels weren't compared, SiGe among them. The channel's gap, which the barrier for electrons subtracts, is unchecked, as are the density, the permittivity and the bonds.", "properties": {}}, "caveats": ["The potential feels no long-range field, and it sets where the ions near the interface end up, and so the interface's dipole. Melting eight pairs again in r²SCAN moved their mean barriers by up to 0.7 eV, and the standard errors leave that out.", "A stack has a gap if r²SCAN gives it over 0.3 eV at its one k-point. The others are averaged in, and the mean is unsound if they are the majority.", "By our own rule, a cell is partly crystallised if its cations' strongest Bragg peak is over half a perfect crystal's. Glassy ones have 0.15 to 0.4 of it, and some lie between.", "The hybrid's gaps of these glasses can miss those of real films by about 2 eV either way. Silica's is 9.9 eV against a measured 8.9 (Afanas'ev and Stesmans, 2000)."], "against_photoemission": "This very pair wasn't compared. In the check's HfO₂ on Si, the insulator's conduction edge over the channel's valence edge is 0.65 eV below the median of 3 series of measurements (whose values span 0.1 eV), and the barrier for holes is 1.12 eV above the median of 6 series of measurements (whose values span 0.6 eV). In the check's Hf₀.₉Si₀.₁O₂ on Si, the insulator's conduction edge over the channel's valence edge is 0.25 eV below one group's measured value, and the barrier for holes is 0.63 eV above one group's measured value. Nitrogen moves the valence edge, and this design may miss by another amount.", "this_stack": {"electron_barrier_ev": 0.815, "hole_barrier_ev": 2.702, "r2scan_gap_at_one_k_point_ev": 1.013}, "mean_of_all_stacks": {"electron_barrier_ev": 0.826, "hole_barrier_ev": 2.692, "percent_with_a_gap": 100.0}, "partly_crystallised": false, "strongest_bragg_peak_of_the_cations": 0.366, "mean_atom_of_the_channel_faces": {"bonds_to_insulator_anions": 2.0, "bonds_to_insulator_cations": 0.062, "bonds_along_the_face": 0.0, "share_with_under_four_bonds": 0.0}, "largest_force_left_ev_angstrom": 0.202, "quench_ps": 13.8, "structure_from_learned_potential": {"lattice_angstrom": [[10.88, 0.0, 0.0], [0.0, 10.88, 0.0], [0.0, 0.0, 30.283]], "sites_fractional": [["Si", 0.9511, 0.9494, 0.4547], ["Si", 0.2472, 0.2497, 0.4485], ["Si", 0.0261, 0.5044, 0.4558], ["Si", 0.2286, 0.7252, 0.4589], ["Si", 0.5184, 0.0155, 0.447], ["Si", 0.708, 0.2328, 0.448], ["Si", 0.541, 0.5364, 0.4473], ["Si", 0.7478, 0.7462, 0.4407], ["Si", 0.1187, 0.3688, 0.4037], ["Si", 0.3761, 0.127, 0.4043], ["Si", 0.1157, 0.8637, 0.4103], ["Si", 0.377, 0.6323, 0.4092], ["Si", 0.6199, 0.3779, 0.4012], ["Si", 0.8677, 0.1198, 0.4113], ["Si", 0.6224, 0.8761, 0.4001], ["Si", 0.8841, 0.6145, 0.4063], ["Si", 0.9924, 0.2427, 0.3613], ["Si", 0.2445, 0.9954, 0.3629], ["Si", 0.0008, 0.7454, 0.3601], ["Si", 0.2513, 0.5007, 0.362], ["Si", 0.4963, 0.2503, 0.3578], ["Si", 0.7523, 0.0027, 0.3593], ["Si", 0.4946, 0.7495, 0.3589], ["Si", 0.7544, 0.4981, 0.3594], ["Si", 0.125, 0.125, 0.3144], ["Si", 0.375, 0.375, 0.3144], ["Si", 0.125, 0.625, 0.3144], ["Si", 0.375, 0.875, 0.3144], ["Si", 0.625, 0.125, 0.3144], ["Si", 0.875, 0.375, 0.3144], ["Si", 0.625, 0.625, 0.3144], ["Si", 0.875, 0.875, 0.3144], ["Si", 0.0, 0.0, 0.2694], ["Si", 0.25, 0.25, 0.2694], ["Si", 0.0, 0.5, 0.2694], ["Si", 0.25, 0.75, 0.2694], ["Si", 0.5, 0.0, 0.2694], ["Si", 0.75, 0.25, 0.2694], ["Si", 0.5, 0.5, 0.2694], ["Si", 0.75, 0.75, 0.2694], ["Si", 0.125, 0.375, 0.2245], ["Si", 0.375, 0.125, 0.2245], ["Si", 0.125, 0.875, 0.2245], ["Si", 0.375, 0.625, 0.2245], ["Si", 0.625, 0.375, 0.2245], ["Si", 0.875, 0.125, 0.2245], ["Si", 0.625, 0.875, 0.2245], ["Si", 0.875, 0.625, 0.2245], ["Si", 0.0, 0.25, 0.1796], ["Si", 0.25, 0.0, 0.1796], ["Si", 0.0, 0.75, 0.1796], ["Si", 0.25, 0.5, 0.1796], ["Si", 0.5, 0.25, 0.1796], ["Si", 0.75, 0.0, 0.1796], ["Si", 0.5, 0.75, 0.1796], ["Si", 0.75, 0.5, 0.1796], ["Si", 0.125, 0.125, 0.1347], ["Si", 0.375, 0.375, 0.1347], ["Si", 0.125, 0.625, 0.1347], ["Si", 0.375, 0.875, 0.1347], ["Si", 0.625, 0.125, 0.1347], ["Si", 0.875, 0.375, 0.1347], ["Si", 0.625, 0.625, 0.1347], ["Si", 0.875, 0.875, 0.1347], ["Si", 0.0027, 0.0003, 0.0905], ["Si", 0.2476, 0.2516, 0.0911], ["Si", 0.0021, 0.4999, 0.0872], ["Si", 0.255, 0.7451, 0.0874], ["Si", 0.5041, 0.9947, 0.0873], ["Si", 0.7507, 0.2507, 0.0908], ["Si", 0.4941, 0.5082, 0.0924], ["Si", 0.7486, 0.7497, 0.0885], ["Si", 0.1357, 0.3773, 0.0421], ["Si", 0.3679, 0.1221, 0.0478], ["Si", 0.1268, 0.8731, 0.0454], ["Si", 0.3855, 0.6235, 0.0399], ["Si", 0.624, 0.3865, 0.0526], ["Si", 0.8826, 0.1324, 0.0463], ["Si", 0.63, 0.8699, 0.0383], ["Si", 0.8684, 0.6206, 0.0429], ["Si", 0.0279, 0.2343, 0.9991], ["Si", 0.2281, 0.0189, 0.0007], ["Si", 0.9822, 0.7661, 0.0028], ["Si", 0.288, 0.4691, 0.9948], ["Si", 0.4893, 0.2672, 0.0132], ["Si", 0.787, 0.9872, 0.001], ["Si", 0.5351, 0.7156, 0.9908], ["Si", 0.7259, 0.5044, 0.9985], ["Hf", 0.0807, 0.9545, 0.8299], ["Hf", 0.9125, 0.9865, 0.9108], ["O", 0.4001, 0.7141, 0.8138], ["O", 0.1841, 0.5758, 0.7747], ["O", 0.8944, 0.8835, 0.9804], ["N", 0.2604, 0.8474, 0.6463], ["O", 0.5447, 0.5089, 0.6378], ["O", 0.9991, 0.0641, 0.7819], ["O", 0.6413, 0.727, 0.878], ["O", 0.184, 0.1439, 0.479], ["Hf", 0.5903, 0.9531, 0.6416], ["Hf", 0.3187, 0.2079, 0.802], ["O", 0.581, 0.7813, 0.6607], ["Zr", 0.6926, 0.2453, 0.9337], ["N", 0.4449, 0.9185, 0.866], ["O", 0.9405, 0.1999, 0.52], ["Hf", 0.5997, 0.3211, 0.8361], ["N", 0.5788, 0.3629, 0.9029], ["O", 0.7272, 0.1921, 0.682], ["O", 0.966, 0.995, 0.68], ["O", 0.184, 0.9822, 0.5677], ["Hf", 0.8128, 0.3044, 0.7228], ["N", 0.7272, 0.2171, 0.7757], ["N", 0.4135, 0.8167, 0.7371], ["O", 0.7215, 0.7443, 0.7941], ["O", 0.024, 0.1349, 0.6067], ["O", 0.2679, 0.24, 0.906], ["Hf", 0.3359, 0.9408, 0.6957], ["O", 0.7292, 0.1968, 0.8654], ["O", 0.7657, 0.5086, 0.556], ["N", 0.2431, 0.7761, 0.5132], ["Hf", 0.3394, 0.2136, 0.6957], ["O", 0.572, 0.9496, 0.7899], ["O", 0.2874, 0.3393, 0.6518], ["O", 0.778, 0.7445, 0.7099], ["O", 0.0958, 0.5016, 0.8684], ["O", 0.7786, 0.0651, 0.9537], ["Hf", 0.0606, 0.1435, 0.7254], ["O", 0.1131, 0.1122, 0.9888], ["N", 0.781, 0.9543, 0.8662], ["O", 0.616, 0.1204, 0.4638], ["Hf", 0.3851, 0.6421, 0.7523], ["O", 0.4611, 0.9463, 0.49], ["O", 0.9989, 0.284, 0.9493], ["O", 0.1487, 0.5941, 0.4681], ["O", 0.369, 0.0586, 0.7544], ["Zr", 0.6096, 0.588, 0.5319], ["O", 0.2914, 0.3612, 0.4816], ["O", 0.0104, 0.9634, 0.5058], ["Hf", 0.8497, 0.13, 0.6366], ["O", 0.7691, 0.407, 0.9591], ["O", 0.9549, 0.8191, 0.8018], ["N", 0.2004, 0.0776, 0.6847], ["Hf", 0.8842, 0.8231, 0.6622], ["N", 0.008, 0.845, 0.8843], ["O", 0.4673, 0.5609, 0.8925], ["O", 0.9344, 0.5715, 0.7817], ["N", 0.6518, 0.6453, 0.4691], ["Zr", 0.605, 0.0188, 0.8557], ["Hf", 0.3699, 0.905, 0.8016], ["Hf", 0.8256, 0.3144, 0.5452], ["O", 0.5227, 0.1173, 0.9054], ["O", 0.817, 0.656, 0.6323], ["Hf", 0.7368, 0.5711, 0.774], ["O", 0.3043, 0.603, 0.6837], ["O", 0.9236, 0.3856, 0.5998], ["O", 0.965, 0.295, 0.7649], ["Hf", 0.0796, 0.8248, 0.5424], ["O", 0.4003, 0.3612, 0.9821], ["N", 0.5682, 0.6159, 0.7365], ["Zr", 0.0936, 0.3407, 0.6205], ["O", 0.728, 0.3185, 0.4909], ["O", 0.965, 0.6871, 0.5375], ["O", 0.2838, 0.9837, 0.9528], ["O", 0.5103, 0.1549, 0.8149], ["O", 0.0135, 0.4506, 0.507], ["N", 0.6377, 0.6086, 0.9708], ["Hf", 0.8817, 0.1876, 0.8199], ["Hf", 0.058, 0.7122, 0.7648], ["O", 0.3416, 0.5188, 0.5697], ["O", 0.169, 0.2978, 0.8263], ["Hf", 0.8202, 0.7756, 0.851], ["Hf", 0.9265, 0.5761, 0.5862], ["Hf", 0.0734, 0.6679, 0.9016], ["O", 0.051, 0.6863, 0.9654], ["O", 0.24, 0.7271, 0.8891], ["Hf", 0.3654, 0.4983, 0.6324], ["O", 0.5007, 0.4843, 0.4967], ["N", 0.6827, 0.4837, 0.8272], ["Hf", 0.0991, 0.1372, 0.5361], ["O", 0.5188, 0.7304, 0.5554], ["N", 0.0277, 0.8109, 0.6142], ["Zr", 0.6172, 0.816, 0.7423], ["O", 0.9651, 0.2494, 0.6809], ["O", 0.5907, 0.1958, 0.9841], ["N", 0.0064, 0.109, 0.8727], ["N", 0.1127, 0.5356, 0.6151], ["Hf", 0.0841, 0.277, 0.8901], ["O", 0.4589, 0.7746, 0.9506], ["O", 0.9394, 0.339, 0.8491], ["O", 0.6447, 0.9776, 0.7098], ["Hf", 0.5795, 0.1184, 0.7494], ["Hf", 0.6608, 0.6103, 0.673], ["Zr", 0.0648, 0.4432, 0.8071], ["Hf", 0.2116, 0.4531, 0.5285], ["Hf", 0.3914, 0.3982, 0.9046], ["O", 0.1861, 0.8464, 0.7847], ["Hf", 0.1543, 0.695, 0.6514], ["O", 0.7746, 0.9544, 0.6293], ["O", 0.0336, 0.7338, 0.7001], ["O", 0.2547, 0.4926, 0.9433], ["Zr", 0.6734, 0.558, 0.8984], ["O", 0.4073, 0.3518, 0.8378], ["O", 0.471, 0.269, 0.7363], ["Hf", 0.4211, 0.7367, 0.8868], ["O", 0.4827, 0.9654, 0.5905], ["O", 0.8401, 0.8481, 0.466], ["N", 0.2551, 0.0488, 0.8355], ["O", 0.2125, 0.2489, 0.7443], ["Hf", 0.3486, 0.0598, 0.8991], ["O", 0.8645, 0.6305, 0.8893], ["O", 0.7554, 0.196, 0.5876], ["N", 0.1703, 0.3009, 0.5633], ["Hf", 0.121, 0.9781, 0.6312], ["O", 0.4556, 0.0702, 0.6723], ["O", 0.7619, 0.476, 0.7121], ["Zr", 0.4047, 0.8653, 0.5432]]}, "structure_after_r2scan": {"lattice_angstrom": [[10.88, 0.0, 0.0], [0.0, 10.88, 0.0], [0.0, 0.0, 30.283]], "sites_fractional": [["Si", 0.9524, 0.9486, 0.4538], ["Si", 0.2507, 0.252, 0.4475], ["Si", 0.0252, 0.5063, 0.4529], ["Si", 0.2301, 0.7255, 0.458], ["Si", 0.5226, 0.0202, 0.4463], ["Si", 0.7134, 0.2356, 0.4467], ["Si", 0.5438, 0.5368, 0.4473], ["Si", 0.7479, 0.7478, 0.4406], ["Si", 0.1197, 0.3683, 0.4029], ["Si", 0.3785, 0.1288, 0.404], ["Si", 0.1161, 0.8635, 0.4098], ["Si", 0.3788, 0.6314, 0.4092], ["Si", 0.6218, 0.3792, 0.4008], ["Si", 0.871, 0.1199, 0.4113], ["Si", 0.623, 0.8777, 0.4001], ["Si", 0.8834, 0.6169, 0.4055], ["Si", 0.9933, 0.2425, 0.3606], ["Si", 0.2458, 0.9967, 0.3627], ["Si", 0.0012, 0.7461, 0.3594], ["Si", 0.252, 0.5012, 0.3616], ["Si", 0.4981, 0.2516, 0.3574], ["Si", 0.7531, 0.0037, 0.3591], ["Si", 0.4955, 0.7502, 0.3589], ["Si", 0.7548, 0.4989, 0.3587], ["Si", 0.125, 0.125, 0.3144], ["Si", 0.375, 0.375, 0.3144], ["Si", 0.125, 0.625, 0.3144], ["Si", 0.375, 0.875, 0.3144], ["Si", 0.625, 0.125, 0.3144], ["Si", 0.875, 0.375, 0.3144], ["Si", 0.625, 0.625, 0.3144], ["Si", 0.875, 0.875, 0.3144], ["Si", 0.0, 0.0, 0.2694], ["Si", 0.25, 0.25, 0.2694], ["Si", 0.0, 0.5, 0.2694], ["Si", 0.25, 0.75, 0.2694], ["Si", 0.5, 0.0, 0.2694], ["Si", 0.75, 0.25, 0.2694], ["Si", 0.5, 0.5, 0.2694], ["Si", 0.75, 0.75, 0.2694], ["Si", 0.125, 0.375, 0.2245], ["Si", 0.375, 0.125, 0.2245], ["Si", 0.125, 0.875, 0.2245], ["Si", 0.375, 0.625, 0.2245], ["Si", 0.625, 0.375, 0.2245], ["Si", 0.875, 0.125, 0.2245], ["Si", 0.625, 0.875, 0.2245], ["Si", 0.875, 0.625, 0.2245], ["Si", 0.0, 0.25, 0.1796], ["Si", 0.25, 0.0, 0.1796], ["Si", 0.0, 0.75, 0.1796], ["Si", 0.25, 0.5, 0.1796], ["Si", 0.5, 0.25, 0.1796], ["Si", 0.75, 0.0, 0.1796], ["Si", 0.5, 0.75, 0.1796], ["Si", 0.75, 0.5, 0.1796], ["Si", 0.125, 0.125, 0.1347], ["Si", 0.375, 0.375, 0.1347], ["Si", 0.125, 0.625, 0.1347], ["Si", 0.375, 0.875, 0.1347], ["Si", 0.625, 0.125, 0.1347], ["Si", 0.875, 0.375, 0.1347], ["Si", 0.625, 0.625, 0.1347], ["Si", 0.875, 0.875, 0.1347], ["Si", 0.0022, 0.0007, 0.0908], ["Si", 0.2476, 0.2515, 0.0903], ["Si", 0.0018, 0.5001, 0.0872], ["Si", 0.2543, 0.7448, 0.0872], ["Si", 0.5035, 0.9954, 0.0874], ["Si", 0.7495, 0.2515, 0.091], ["Si", 0.4917, 0.5096, 0.0915], ["Si", 0.748, 0.7504, 0.0887], ["Si", 0.1308, 0.375, 0.0405], ["Si", 0.3694, 0.1229, 0.0466], ["Si", 0.1246, 0.873, 0.0457], ["Si", 0.3795, 0.6227, 0.0374], ["Si", 0.6237, 0.3879, 0.0524], ["Si", 0.8798, 0.131, 0.0465], ["Si", 0.6274, 0.8697, 0.0382], ["Si", 0.8682, 0.6219, 0.0432], ["Si", 0.0229, 0.2285, 0.9984], ["Si", 0.2263, 0.0177, 0.0016], ["Si", 0.9811, 0.7664, 0.0026], ["Si", 0.2794, 0.4658, 0.9921], ["Si", 0.4898, 0.2704, 0.0122], ["Si", 0.7848, 0.9861, 0.0017], ["Si", 0.5325, 0.7177, 0.9907], ["Si", 0.7253, 0.5087, 0.9993], ["Hf", 0.0715, 0.9534, 0.8281], ["Hf", 0.9037, 0.9841, 0.9113], ["O", 0.3964, 0.7109, 0.8132], ["O", 0.1873, 0.5675, 0.7634], ["O", 0.8921, 0.8837, 0.98], ["N", 0.2583, 0.8517, 0.6466], ["O", 0.5391, 0.523, 0.6322], ["O", 0.9908, 0.0663, 0.7805], ["O", 0.63, 0.7187, 0.8757], ["O", 0.1925, 0.1474, 0.4796], ["Hf", 0.5926, 0.9639, 0.6421], ["Hf", 0.3173, 0.2093, 0.8031], ["O", 0.5722, 0.7932, 0.6605], ["Zr", 0.7043, 0.2512, 0.9342], ["N", 0.4409, 0.9167, 0.8645], ["O", 0.9474, 0.1999, 0.5153], ["Hf", 0.6014, 0.321, 0.8352], ["N", 0.5865, 0.3631, 0.902], ["O", 0.7255, 0.1966, 0.6777], ["O", 0.967, 0.0014, 0.6802], ["O", 0.1867, 0.9833, 0.5679], ["Hf", 0.8072, 0.3085, 0.719], ["N", 0.7235, 0.2224, 0.7731], ["N", 0.4063, 0.8194, 0.7372], ["O", 0.7156, 0.7403, 0.7935], ["O", 0.027, 0.1373, 0.6048], ["O", 0.2656, 0.2285, 0.9066], ["Hf", 0.3397, 0.9467, 0.6947], ["O", 0.7339, 0.1973, 0.864], ["O", 0.7771, 0.5252, 0.5532], ["N", 0.248, 0.7802, 0.5114], ["Hf", 0.334, 0.221, 0.6969], ["O", 0.5715, 0.9524, 0.7897], ["O", 0.2896, 0.3455, 0.6511], ["O", 0.771, 0.7503, 0.7091], ["O", 0.0757, 0.5793, 0.8428], ["O", 0.7735, 0.0645, 0.9543], ["Hf", 0.0542, 0.1434, 0.7235], ["O", 0.1139, 0.1113, 0.987], ["N", 0.7682, 0.9426, 0.8707], ["O", 0.6205, 0.1252, 0.4629], ["Hf", 0.3794, 0.6423, 0.7512], ["O", 0.4659, 0.9546, 0.4902], ["O", 0.9855, 0.269, 0.9474], ["O", 0.1491, 0.5933, 0.4678], ["O", 0.3642, 0.0592, 0.7549], ["Zr", 0.612, 0.5916, 0.5324], ["O", 0.2958, 0.3652, 0.48], ["O", 0.0141, 0.9633, 0.5043], ["Hf", 0.8506, 0.1385, 0.6325], ["O", 0.7716, 0.4154, 0.9585], ["O", 0.9446, 0.8186, 0.8017], ["N", 0.2004, 0.0815, 0.6843], ["Hf", 0.8829, 0.8293, 0.664], ["N", 0.003, 0.8468, 0.8832], ["O", 0.4583, 0.5543, 0.8961], ["O", 0.9254, 0.5616, 0.7719], ["N", 0.6513, 0.6472, 0.4684], ["Zr", 0.5985, 0.0173, 0.8563], ["Hf", 0.3619, 0.9029, 0.8015], ["Hf", 0.8492, 0.3328, 0.5391], ["O", 0.5121, 0.1204, 0.9032], ["O", 0.8101, 0.6684, 0.6318], ["Hf", 0.7308, 0.5695, 0.771], ["O", 0.3102, 0.6111, 0.6813], ["O", 0.931, 0.4039, 0.5982], ["O", 0.9599, 0.2972, 0.7626], ["Hf", 0.0873, 0.8289, 0.5417], ["O", 0.3986, 0.3629, 0.9808], ["N", 0.5632, 0.6198, 0.7341], ["Zr", 0.0959, 0.3497, 0.6197], ["O", 0.7375, 0.3248, 0.4888], ["O", 0.9814, 0.6857, 0.5364], ["O", 0.2812, 0.9758, 0.9542], ["O", 0.5091, 0.1559, 0.8141], ["O", 0.0074, 0.4473, 0.5032], ["N", 0.6352, 0.6102, 0.9713], ["Hf", 0.8801, 0.1972, 0.8176], ["Hf", 0.0519, 0.7035, 0.769], ["O", 0.3384, 0.5263, 0.5657], ["O", 0.1768, 0.3148, 0.8305], ["Hf", 0.8101, 0.7688, 0.8514], ["Hf", 0.9302, 0.5928, 0.5883], ["Hf", 0.0803, 0.6826, 0.8996], ["O", 0.0474, 0.69, 0.9639], ["O", 0.2455, 0.7388, 0.8914], ["Hf", 0.359, 0.5066, 0.629], ["O", 0.5075, 0.4837, 0.497], ["N", 0.6838, 0.482, 0.8251], ["Hf", 0.1025, 0.1407, 0.5356], ["O", 0.523, 0.7392, 0.5531], ["N", 0.025, 0.8105, 0.6152], ["Zr", 0.6132, 0.8184, 0.7425], ["O", 0.9637, 0.2549, 0.6786], ["O", 0.5903, 0.2048, 0.9807], ["N", 0.9954, 0.1041, 0.8697], ["N", 0.121, 0.544, 0.6172], ["Hf", 0.0832, 0.2576, 0.89], ["O", 0.4644, 0.7796, 0.949], ["O", 0.9539, 0.3431, 0.8491], ["O", 0.6436, 0.9809, 0.7103], ["Hf", 0.5739, 0.1202, 0.7495], ["Hf", 0.6524, 0.618, 0.6707], ["Zr", 0.0666, 0.4419, 0.801], ["Hf", 0.212, 0.4587, 0.525], ["Hf", 0.3943, 0.3876, 0.9053], ["O", 0.1808, 0.8408, 0.7877], ["Hf", 0.1536, 0.6998, 0.6558], ["O", 0.7756, 0.9618, 0.6285], ["O", 0.0309, 0.7422, 0.7041], ["O", 0.2411, 0.4779, 0.9397], ["Zr", 0.6718, 0.5541, 0.9009], ["O", 0.4103, 0.35, 0.8389], ["O", 0.4618, 0.2729, 0.7392], ["Hf", 0.4288, 0.7331, 0.8861], ["O", 0.4814, 0.973, 0.5917], ["O", 0.8406, 0.8493, 0.4657], ["N", 0.2488, 0.0505, 0.8351], ["O", 0.2059, 0.2509, 0.746], ["Hf", 0.3438, 0.0514, 0.9001], ["O", 0.8492, 0.628, 0.8914], ["O", 0.7744, 0.216, 0.5831], ["N", 0.1664, 0.3091, 0.5613], ["Hf", 0.1202, 0.9795, 0.6312], ["O", 0.458, 0.0819, 0.674], ["O", 0.7491, 0.4764, 0.7072], ["Zr", 0.4078, 0.8733, 0.5431]]}, "definitions": "The barrier for holes is the channel's valence edge less the insulator's, and that for electrons is the insulator's conduction edge less the channel's. By our own rule, the glass's valence edge passes over one filled level for every 20 anions, which in oxides usually puts it 0.2 to 0.7 eV under the highest, and with nitrogen can put it further. Its conduction edge passes over up to as many empty levels that are spread over fewer than ten atoms.", "run_times": ["r²SCAN and HSE06 on the channel's crystal in our DFT code (8 atoms): 26 s on 16 vCPUs (Intel Xeon).", "melt, quench and vibrations of the glass with PET-MAD, 6 runs (99 atoms): 2,174 to 2,354 s each on 4 vCPUs (AMD EPYC).", "r²SCAN relaxation of the glass in our DFT code, 6 runs (99 atoms): 204 to 895 s each on 16 vCPUs (AMD EPYC, Intel Xeon).", "levels of the glass in our DFT code, once with HSE06 and twice with dielectric-dependent PBE0, 6 runs (99 atoms): 381 to 1,133 s each on 16 vCPUs (AMD EPYC, Intel Xeon).", "melt and quench of the insulator on the channel with PET-MAD, 10 runs (215 atoms): 589 to 1,355 s each on 16 vCPUs (AMD EPYC, Intel Xeon).", "r²SCAN relaxation of the stack in our DFT code, 10 runs (215 atoms): 275 to 471 s each on 16 vCPUs (Intel Xeon)."]}